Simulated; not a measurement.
{"formula": "TbCoO3", "space_group": "Pnma", "property": "band gap", "method": {"name": "HSE06, without phonons or spin–orbit coupling", "program": "our DFT code", "known_error": "In our tests on eight compounds of Cr, Fe, Co or Ni without moments, HSE06's gap was always wider than the measured one, by 0.5 to 2.3 eV, about as much as it lay above plain r²SCAN's."}, "notes": ["If this gap lies between the filled and the empty d levels of Co, HSE06 may overstate it, since in pyrite it sets such levels over 1 eV farther apart than GW does (Zhang and Jiang, 2021, Front. Chem. 9, 747972).", "HSE06's band edges were sought on its k-mesh, at points where the ground state's bands lie at or near their edges, and where its own levels pointed to a narrower gap. So a place that symmetry doesn't fix is usually taken from those bands, and is only rough.", "Real 4f levels can lie within the gap, and absorb light below it.", "Coordinates of k are in the reciprocal axes of the conventional cell.", "The remaining notes are on the crystal's structure and ground state.", "Tb is calculated as trivalent, with its 4f electrons held in the core, so their moment and levels are left out. Its PAW file is pslibrary's, regenerated with an added f projector that was set by agreement with VASP."], "caution": "The crystal's structure or ground state is in some doubt; see the notes after the results.", "values": {"band_gap_eV": 3.12, "gap_type": "indirect, but nearly direct", "valence_top_at": "near k = (0.03, 0.21, 0.19)", "conduction_bottom_at": "Γ", "least_direct_gap_eV": 3.14, "least_direct_gap_at": "near k = (0, 0.17, 0)"}, "structure": {"cell": {"a": 5.398, "b": 7.393, "c": 5.161}, "sites": [["Tb", "4c", 0.0655, 0.25, 0.4832], ["Co", "4a", 0, 0, 0], ["O", "4c", 0.4773, 0.25, 0.5923], ["O", "8d", 0.202, 0.5472, 0.6979]], "relaxed_in": "r²SCAN+U (U = 2.3 eV on Co)", "starting_structure": "a measured one from the Crystallography Open Database"}, "ground_state": {"method": "r²SCAN+U", "program": "our DFT code", "energy_above_hull_meV_per_atom": 0, "band_gap_eV": 1.89, "magnetic_order_without_4f_moments": "none"}, "notes_on_the_results": {"notes": ["At their nearest, the two edges' k-points lie 0.30 Å⁻¹ apart.", "The remaining notes are on the crystal's structure and ground state.", "Learned potentials relaxed some other structures of this formula and put them higher, and DFT didn't calculate them, so one may still be lower.", "Tb's filled 4f level can really lie above the anions' bands, and narrow the gap greatly. Tb₂O₃'s measured optical gap is 3.8 eV (quoted by Gillen et al., arXiv:1208.0503), while in our test HSE06 gave 5.1 with Tb's 4f shell frozen."]}, "run_times": {"this_property": ["Our DFT code, HSE06 single point with band energies (20 atoms, 54 k-points, bands at 11 k-points): 4.5 min on 16 vCPUs (AMD EPYC)."]}}